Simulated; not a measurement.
{"material": "TaNi₂Ga on AlP(001)", "family": "metallic compounds on III–V and II–VI semiconductors", "design": {"semiconductor": "AlP", "face": "(001)", "contact": "TaNi2Ga"}, "name": "TaNi₂Ga on AlP(001)", "semiconductor": "AlP", "semiconductor_face": "(001)", "contact": "TaNi2Ga", "contact_structure": "relaxed from COD 1522471", "contact_space_group": "Fm-3m", "spin": "none, so any magnetic order is left out", "terminating_element": null, "segregated_element": null, "method": "Periodic cells of alternating semiconductor and contact, each with two interfaces and its own orientation of the contact, which takes the strain. The learned potential PET-MAD chose each cell's endings and arrangement. Our DFT code then relaxed all but the semiconductor's middle in r²SCAN (PAW, 480 eV). A barrier joins r²SCAN's Fermi level to the bulk's HSE06 band edges through the electrostatic potential in that middle, with spin–orbit coupling in the valence edge. It and the interface energy are means of the cell's two interfaces. The interface energy is against the bulk semiconductor and the strained contact, whose strain energy is the learned potential's, at the chemical potentials given, which are in the middle of any range that is left free, and against the pure element for any added atoms. That with no reservoir has each cell at the potentials that favour it least, of those that the two crystals allow. A relaxation has settled once its forces are under 0.12 eV/Å and the next step promises under 0.03 eV, or once they are under 0.35 eV/Å and two steps have gained under 0.03 eV.", "check_against_measurements": {"summary": "This method failed its comparison with measurements on such contacts. Against 47 published barriers of cleanly laid contacts on III–V crystals, nearly all pure metals and two on an antimony-covered face, it was 0.30 eV off (root mean square), and 0.19 eV too low on average. The difference between two contacts on one crystal was 0.22 eV off, which is worse than the 0.17 eV of predicting none, though the difference between two semiconductors under one metal did beat that. These compounds, the ordered alloys and interface energies are unchecked. So these values are this method's, and aren't known to be a real contact's.", "properties": {}}, "notes": ["every interface is clean and at 0 K; the search lets the outer 3 to 4 Å of each crystal mix, which for a reactive metal can take up most or all of the contact, as that may be only 11 Å thick", "the search is short and can miss the lowest arrangement, and the barriers have no image lowering or band bending", "the k-mesh is shifted to leave out the zone's centre, so states at a band's very edge aren't sampled; a negative barrier means that the Fermi level lies in the band, and its size is rough", "VASP supplied the band edges' small steps from the k-mesh to the true extrema, and the spin–orbit shift"], "caution": "Some of these results are doubtful; see the notes after them.", "electron_barrier_eV": 0.77, "hole_barrier_eV": 1.49, "hse06_band_gap_eV": 2.26, "interface_energy_J_per_m2": 1.1, "interface_energy_with_no_reservoir_J_per_m2": 1.83, "values_are": "means over the cells", "cells_without_a_result": 0, "barrier_standard_error_eV": 0.14, "barrier_standard_error_is": "from the difference between a cell's two interfaces", "chemical_potentials_against_the_elements_eV": {"Al": -0.75, "P": -0.75, "Ta": -0.49, "Ni": -0.25, "Ga": -0.49}, "cells": [{"contact_face": "(100)", "contact_strains_percent": [3.3, 3.3], "area_angstrom2": 74.9, "formula": "Al40Ga16Ni42P44Ta16", "electron_barrier_eV": 0.72, "hole_barrier_eV": 1.54, "interface_energy_J_per_m2": 1.1, "rough_electron_barriers_at_the_semiconductors_upper_and_lower_faces_from_the_field_in_its_middle_eV": [0.99, 0.45], "depth_of_the_deepest_atom_whose_bonding_differs_from_the_bulks_angstrom": 4.1, "k_mesh": [4, 4, 1], "largest_force_eV_per_angstrom": 0.117, "relaxation_settled": true, "thickest_mixed_layer_angstrom": 0.8, "contact_atoms": 74, "contact_atoms_over_3.6_angstrom_from_the_semiconductors": 41, "structure_from_the_learned_potential": {"lattice_angstrom": [[3.869, 7.738, 0.0], [-7.738, 3.869, 0.0], [2.338, -4.133, 35.24]], "species": ["Ni", "Ni", "Ni", "Ni", "Ni", "Ni", "Ni", "Ni", "Ta", "Ga", "Ga", "Ta", "Ga", "Ga", "Ta", "Ta", "Ni", "Ni", "Ni", "Ni", "Ni", "Ni", "Ni", "Ni", "P", "P", "P", "P", "P", "Ni", "Al", "Al", "Al", "Al", "Al", "P", "P", "P", "P", "P", "Al", "Al", "Al", "Al", "Al", "P", "P", "P", "P", "P", "Al", "Al", "Al", "Al", "Al", "P", "P", "P", "P", "P", "Al", "Al", "Al", "Al", "Al", "P", "P", "P", "P", "P", "Al", "Al", "Al", "Al", "Al", "P", "P", "P", "P", "P", "Al", "Al", "Al", "Al", "Al", "P", "P", "P", "P", "P", "Al", "Al", "Al", "Al", "Al", "P", "P", "P", "P", "P", "Al", "Al", "Al", "Al", "Al", "Ni", "P", "P", "P", "P", "Ni", "Ni", "Ni", "Ni", "Ni", "Ni", "Ni", "Ni", "Ta", "Ga", "Ga", "Ta", "Ta", "Ga", "Ga", "Ta", "Ni", "Ni", "Ni", "Ni", "Ni", "Ni", "Ni", "Ni", "Ta", "Ta", "Ta", "Ta", "Ga", "Ga", "Ga", "Ga", "Ni", "Ni", "Ni", "Ni", "Ni", "Ni", "Ni", "Ni", "Ta", "Ta", "Ta", "Ta", "Ga", "Ga", "Ga", "Ga"], "cartesian_positions_angstrom": [[-1.7, 8.489, -14.281], [-3.962, 4.713, -14.101], [0.213, 2.644, -14.319], [-4.915, 7.396, -14.265], [-3.046, 1.708, -14.299], [-6.732, 3.991, -14.16], [1.686, 6.678, -14.117], [-0.872, 5.858, -14.069], [-3.882, 9.581, -13.106], [-2.898, 6.776, -12.979], [-1.058, 0.796, -12.947], [-1.776, 3.698, -12.915], [-4.977, 2.774, -12.902], [1.087, 4.614, -12.852], [-5.778, 5.692, -12.439], [0.019, 7.662, -12.396], [-7.044, 3.675, -11.558], [-2.085, 8.687, -11.533], [-4.585, 7.776, -11.524], [2.066, 6.477, -11.5], [-1.786, 5.683, -11.265], [-3.682, 3.96, -11.326], [-0.139, 3.736, -11.004], [-2.016, 1.981, -11.136], [-0.22, 9.601, -10.513], [0.138, 5.872, -10.34], [-3.948, 5.947, -10.415], [0.177, 1.648, -10.412], [-3.826, 9.601, -10.372], [0.899, 7.855, -9.668], [2.064, 5.749, -8.908], [-1.951, 5.85, -8.909], [-1.955, 9.655, -8.904], [-5.752, 5.794, -8.875], [-1.686, 1.981, -8.826], [1.921, 7.725, -7.537], [-1.924, 3.911, -7.535], [-5.779, 3.85, -7.535], [-5.813, 7.727, -7.517], [-1.944, 7.744, -7.516], [-0.008, 7.738, -6.142], [-3.864, 3.861, -6.143], [-3.878, 7.737, -6.142], [0.027, -0.002, -6.162], [0.001, 3.881, -6.138], [0.0, 9.673, -4.788], [-3.869, 5.804, -4.788], [-3.869, 9.673, -4.788], [0.0, 1.935, -4.788], [0.0, 5.804, -4.788], [1.935, 5.804, -3.42], [-1.935, 1.935, -3.42], [-1.935, 5.804, -3.42], [-1.935, 9.673, -3.42], [-5.804, 5.804, -3.42], [1.935, 7.738, -2.052], [-1.935, 3.869, -2.052], [-1.935, 7.738, -2.052], [-5.804, 3.869, -2.052], [1.935, 3.869, -2.052], [-3.869, 7.738, -0.684], [0.0, 0.0, -0.684], [0.0, 3.869, -0.684], [0.0, 7.738, -0.684], [-3.869, 3.869, -0.684], [-3.869, 9.673, 0.684], [0.0, 1.935, 0.684], [0.0, 5.804, 0.684], [-3.869, 1.935, 0.684], [-3.869, 5.804, 0.684], [-1.935, 5.804, 2.052], [-1.935, 9.673, 2.052], [-5.804, 5.804, 2.052], [1.935, 5.804, 2.052], [-1.935, 1.935, 2.052], [-1.935, 7.738, 3.42], [-5.804, 3.869, 3.42], [1.935, 3.869, 3.42], [1.935, 7.738, 3.42], [-1.935, 3.869, 3.42], [0.0, 3.869, 4.788], [0.0, 7.738, 4.788], [-3.869, 3.869, 4.788], [-3.869, 7.738, 4.788], [0.0, 0.0, 4.788], [0.009, 5.805, 6.185], [-3.871, 1.942, 6.163], [-3.907, 5.802, 6.16], [-3.892, 9.659, 6.149], [0.047, 1.941, 6.15], [-1.891, 1.962, 7.471], [-1.974, 5.842, 7.492], [-1.964, 9.659, 7.507], [-5.805, 5.787, 7.607], [1.954, 5.755, 7.591], [-1.942, 3.921, 8.832], [-5.946, 3.785, 8.928], [2.021, 7.785, 8.841], [-1.901, 7.754, 8.907], [-5.664, 7.689, 8.985], [-3.904, 3.714, 10.098], [0.048, 3.967, 10.107], [0.085, 7.752, 10.15], [-3.999, 11.49, 10.49], [-2.99, 8.228, 10.963], [-5.243, 7.505, 11.25], [-4.444, 5.516, 11.424], [0.964, 5.893, 11.483], [-0.468, 2.14, 11.526], [-0.27, 9.638, 11.738], [-2.253, 10.472, 11.962], [-4.598, 9.754, 12.15], [-0.594, 7.432, 12.562], [-6.346, 5.412, 12.592], [-2.335, 2.955, 12.571], [0.344, 4.058, 12.624], [2.364, 8.178, 12.696], [-3.065, 6.531, 12.724], [-4.322, 4.173, 13.567], [-5.179, 7.389, 13.799], [-1.494, 5.118, 13.811], [-2.462, 8.633, 13.78], [1.258, 6.247, 13.947], [-3.406, 11.215, 13.936], [0.537, 9.05, 14.086], [-0.499, 2.28, 14.137], [-5.985, 5.345, 15.153], [-0.772, 7.266, 15.225], [-3.319, 6.177, 15.224], [0.626, 4.215, 15.302], [-2.584, 3.37, 15.349], [-4.503, 9.301, 15.356], [-1.254, 10.19, 15.463], [2.457, 8.018, 15.426], [-1.393, 5.226, 16.663], [-5.194, 7.214, 16.705], [0.555, 9.085, 16.8], [-3.252, 11.143, 16.739], [-4.364, 4.429, 16.754], [-0.546, 2.423, 16.81], [-2.53, 8.31, 16.672], [1.292, 6.271, 16.761], [-3.201, 6.261, 18.055], [0.618, 4.27, 18.132], [-1.32, 10.114, 18.167], [2.569, 8.126, 18.143], [-0.732, 7.284, 18.085], [-4.509, 9.319, 18.138], [-2.594, 3.44, 18.184], [-6.415, 5.423, 18.163], [-0.552, 2.448, 19.571], [-4.465, 4.462, 19.597], [1.31, 6.38, 19.557], [-2.537, 8.274, 19.55], [0.526, 9.158, 19.534], [-3.36, 11.142, 19.583], [-1.437, 5.28, 19.472], [-5.304, 7.266, 19.517]]}, "structure_relaxed_in_r2scan": {"lattice_angstrom": [[3.869, 7.738, 0.0], [-7.738, 3.869, 0.0], [2.362, -4.208, 35.195]], "species": ["Ni", "Ni", "Ni", "Ni", "Ni", "Ni", "Ni", "Ni", "Ta", "Ga", "Ga", "Ta", "Ga", "Ga", "Ta", "Ta", "Ni", "Ni", "Ni", "Ni", "Ni", "Ni", "Ni", "Ni", "P", "P", "P", "P", "P", "Ni", "Al", "Al", "Al", "Al", "Al", "P", "P", "P", "P", "P", "Al", "Al", "Al", "Al", "Al", "P", "P", "P", "P", "P", "Al", "Al", "Al", "Al", "Al", "P", "P", "P", "P", "P", "Al", "Al", "Al", "Al", "Al", "P", "P", "P", "P", "P", "Al", "Al", "Al", "Al", "Al", "P", "P", "P", "P", "P", "Al", "Al", "Al", "Al", "Al", "P", "P", "P", "P", "P", "Al", "Al", "Al", "Al", "Al", "P", "P", "P", "P", "P", "Al", "Al", "Al", "Al", "Al", "Ni", "P", "P", "P", "P", "Ni", "Ni", "Ni", "Ni", "Ni", "Ni", "Ni", "Ni", "Ta", "Ga", "Ga", "Ta", "Ta", "Ga", "Ga", "Ta", "Ni", "Ni", "Ni", "Ni", "Ni", "Ni", "Ni", "Ni", "Ta", "Ta", "Ta", "Ta", "Ga", "Ga", "Ga", "Ga", "Ni", "Ni", "Ni", "Ni", "Ni", "Ni", "Ni", "Ni", "Ta", "Ta", "Ta", "Ta", "Ga", "Ga", "Ga", "Ga"], "cartesian_positions_angstrom": [[-1.733, 8.508, -14.226], [-3.934, 4.7, -14.114], [0.176, 2.668, -14.281], [-4.856, 7.384, -14.221], [-3.026, 1.684, -14.242], [-6.732, 3.977, -14.161], [1.689, 6.692, -14.138], [-0.856, 5.832, -14.122], [-3.885, 9.578, -13.081], [-2.854, 6.766, -12.933], [-1.065, 0.761, -12.931], [-1.759, 3.712, -12.84], [-4.984, 2.8, -12.892], [1.105, 4.603, -12.862], [-5.772, 5.67, -12.442], [0.019, 7.652, -12.393], [-7.056, 3.672, -11.558], [-2.046, 8.747, -11.552], [-4.591, 7.761, -11.54], [2.04, 6.44, -11.486], [-1.777, 5.648, -11.247], [-3.729, 3.959, -11.318], [-0.069, 3.725, -11.01], [-2.014, 1.954, -11.164], [-0.206, 9.599, -10.482], [0.133, 5.856, -10.323], [-3.91, 5.95, -10.406], [0.181, 1.64, -10.409], [-3.826, 9.576, -10.409], [0.971, 7.843, -9.696], [2.051, 5.723, -8.915], [-1.94, 5.862, -8.884], [-1.956, 9.674, -8.917], [-5.738, 5.788, -8.892], [-1.707, 1.996, -8.846], [1.92, 7.722, -7.554], [-1.927, 3.91, -7.527], [-5.8, 3.856, -7.534], [-5.779, 7.711, -7.514], [-1.941, 7.766, -7.517], [-0.002, 7.74, -6.152], [-3.875, 3.861, -6.154], [-3.859, 7.738, -6.14], [0.006, -0.002, -6.175], [0.012, 3.877, -6.152], [0.0, 9.673, -4.788], [-3.869, 5.804, -4.788], [-3.869, 9.673, -4.788], [0.0, 1.935, -4.788], [0.0, 5.804, -4.788], [1.935, 5.804, -3.42], [-1.935, 1.935, -3.42], [-1.935, 5.804, -3.42], [-1.935, 9.673, -3.42], [-5.804, 5.804, -3.42], [1.935, 7.738, -2.052], [-1.935, 3.869, -2.052], [-1.935, 7.738, -2.052], [-5.804, 3.869, -2.052], [1.935, 3.869, -2.052], [-3.869, 7.738, -0.684], [0.0, 0.0, -0.684], [0.0, 3.869, -0.684], [0.0, 7.738, -0.684], [-3.869, 3.869, -0.684], [-3.869, 9.673, 0.684], [0.0, 1.935, 0.684], [0.0, 5.804, 0.684], [-3.869, 1.935, 0.684], [-3.869, 5.804, 0.684], [-1.935, 5.804, 2.052], [-1.935, 9.673, 2.052], [-5.804, 5.804, 2.052], [1.935, 5.804, 2.052], [-1.935, 1.935, 2.052], [-1.935, 7.738, 3.42], [-5.804, 3.869, 3.42], [1.935, 3.869, 3.42], [1.935, 7.738, 3.42], [-1.935, 3.869, 3.42], [0.0, 3.869, 4.788], [0.0, 7.738, 4.788], [-3.869, 3.869, 4.788], [-3.869, 7.738, 4.788], [0.0, 0.0, 4.788], [0.011, 5.804, 6.191], [-3.858, 1.939, 6.156], [-3.903, 5.805, 6.15], [-3.91, 9.657, 6.141], [0.049, 1.944, 6.142], [-1.882, 1.962, 7.484], [-1.976, 5.833, 7.502], [-1.967, 9.638, 7.478], [-5.802, 5.791, 7.596], [1.955, 5.771, 7.618], [-1.963, 3.913, 8.846], [-5.96, 3.771, 8.866], [2.035, 7.803, 8.876], [-1.89, 7.751, 8.9], [-5.682, 7.685, 8.995], [-3.952, 3.697, 10.072], [0.026, 3.981, 10.104], [0.088, 7.748, 10.158], [-3.94, 11.508, 10.487], [-2.971, 8.186, 10.961], [-5.241, 7.502, 11.253], [-4.549, 5.445, 11.434], [0.947, 5.883, 11.473], [-0.55, 2.196, 11.554], [-0.333, 9.64, 11.746], [-2.309, 10.458, 11.984], [-4.626, 9.72, 12.107], [-0.56, 7.419, 12.549], [-6.448, 5.297, 12.569], [-2.398, 2.968, 12.617], [0.285, 4.066, 12.592], [2.407, 8.168, 12.668], [-3.193, 6.518, 12.715], [-4.384, 4.182, 13.634], [-5.288, 7.339, 13.82], [-1.565, 5.172, 13.788], [-2.463, 8.601, 13.741], [1.307, 6.226, 13.927], [-3.46, 11.17, 13.983], [0.493, 9.036, 14.077], [-0.528, 2.282, 14.129], [-6.079, 5.286, 15.194], [-0.733, 7.208, 15.204], [-3.412, 6.269, 15.23], [0.44, 4.294, 15.282], [-2.561, 3.339, 15.348], [-4.46, 9.242, 15.346], [-1.368, 10.214, 15.446], [2.353, 8.051, 15.404], [-1.514, 5.267, 16.657], [-5.356, 7.242, 16.669], [0.435, 9.109, 16.777], [-3.374, 11.138, 16.741], [-4.362, 4.397, 16.726], [-0.524, 2.387, 16.808], [-2.496, 8.248, 16.662], [1.319, 6.228, 16.754], [-3.386, 6.29, 18.059], [0.436, 4.308, 18.153], [-1.461, 10.164, 18.167], [2.423, 8.147, 18.131], [-0.622, 7.2, 18.121], [-4.402, 9.218, 18.126], [-2.474, 3.376, 18.162], [-6.326, 5.3, 18.172], [-0.496, 2.365, 19.579], [-4.393, 4.365, 19.587], [1.375, 6.3, 19.567], [-2.488, 8.207, 19.542], [0.497, 9.134, 19.531], [-3.423, 11.099, 19.591], [-1.504, 5.291, 19.467], [-5.354, 7.251, 19.492]]}}, {"contact_face": "(311)", "contact_strains_percent": [6.7, -3.5], "area_angstrom2": 89.8, "formula": "Al54Ga21Ni44P60Ta18", "electron_barrier_eV": 0.82, "hole_barrier_eV": 1.44, "interface_energy_J_per_m2": 1.1, "k_mesh": [4, 2, 1], "largest_force_eV_per_angstrom": 0.034, "relaxation_settled": true, "thickest_mixed_layer_angstrom": 0.0, "contact_atoms": 83, "contact_atoms_over_3.6_angstrom_from_the_semiconductors": 52, "structure_from_the_learned_potential": {"lattice_angstrom": [[-7.738, 0.0, 0.0], [-3.869, -11.608, 0.0], [-3.089, -5.166, 38.111]], "species": ["Ta", "Ta", "Ta", "Ni", "Ni", "Ni", "Ga", "Ga", "Ga", "Ni", "Ni", "Ta", "Ni", "Ni", "Ta", "Ni", "Ta", "Ni", "Ga", "Ga", "Ga", "Ni", "Ni", "Ni", "P", "P", "P", "P", "Ni", "P", "P", "Al", "Al", "Al", "Al", "Al", "Al", "P", "P", "P", "P", "P", "P", "Al", "Al", "Al", "Al", "Al", "Al", "P", "P", "P", "P", "P", "P", "Al", "Al", "Al", "Al", "Al", "Al", "P", "P", "P", "P", "P", "P", "Al", "Al", "Al", "Al", "Al", "Al", "P", "P", "P", "P", "P", "P", "Al", "Al", "Al", "Al", "Al", "Al", "P", "P", "P", "P", "P", "P", "Al", "Al", "Al", "Al", "Al", "Al", "P", "P", "P", "P", "P", "P", "Al", "Al", "Al", "Al", "Al", "Al", "P", "P", "P", "P", "P", "P", "Al", "Al", "Al", "Al", "Al", "Al", "P", "P", "P", "P", "P", "P", "Al", "Al", "Al", "Al", "Al", "Al", "P", "P", "P", "P", "P", "P", "Ni", "Ni", "Ni", "Ni", "Ga", "Ga", "Ga", "Ni", "Ta", "Ni", "Ni", "Ni", "Ta", "Ta", "Ni", "Ni", "Ga", "Ga", "Ga", "Ni", "Ni", "Ni", "Ta", "Ta", "Ta", "Ni", "Ni", "Ni", "Ga", "Ga", "Ga", "Ni", "Ni", "Ni", "Ta", "Ta", "Ta", "Ni", "Ni", "Ni", "Ga", "Ga", "Ga", "Ni", "Ni", "Ni", "Ta", "Ta", "Ta", "Ni", "Ni", "Ni", "Ga", "Ga", "Ga", "Ni", "Ni", "Ni"], "cartesian_positions_angstrom": [[-7.695, -8.408, -17.216], [-2.592, -1.07, -17.102], [-9.315, -4.348, -16.939], [-10.211, -8.942, -16.794], [-5.295, -1.242, -16.683], [-3.865, -5.717, -16.467], [-5.21, -9.909, -16.267], [-6.775, -5.889, -16.198], [-7.647, -2.089, -16.058], [-7.68, -10.706, -16.091], [-9.168, -6.714, -16.009], [-4.946, -3.625, -15.67], [-2.109, -2.783, -15.013], [-6.316, -8.0, -15.206], [-10.425, -11.05, -15.247], [-1.303, -0.341, -15.017], [-3.653, -7.82, -14.878], [-7.567, -4.088, -14.738], [-8.614, -8.908, -14.744], [-3.753, -1.07, -14.613], [-2.64, -5.232, -14.43], [-5.196, -5.78, -14.297], [-5.954, -1.842, -14.254], [-4.944, -9.734, -13.868], [-5.782, -3.867, -13.205], [-1.923, -3.602, -12.962], [-5.71, -7.71, -13.1], [-9.65, -7.468, -12.979], [-10.227, -9.596, -13.115], [-5.942, -11.487, -12.994], [-5.928, -0.141, -12.858], [-7.684, -3.873, -11.72], [-3.902, -3.854, -11.672], [-7.643, -7.679, -11.677], [-3.88, -7.782, -11.611], [-0.166, -0.072, -11.587], [-3.95, 0.0, -11.578], [-7.692, -5.774, -10.297], [-3.852, -5.796, -10.296], [-7.748, -9.62, -10.295], [-3.865, -9.707, -10.25], [-7.752, -2.003, -10.24], [-3.902, -1.951, -10.241], [-5.774, -5.791, -8.897], [-9.651, -5.796, -8.925], [-5.823, -1.935, -8.87], [-5.819, -9.66, -8.893], [-1.952, -1.972, -8.889], [-9.668, -9.66, -8.885], [-5.81, -11.616, -7.549], [-5.802, -7.728, -7.53], [-5.803, 0.01, -7.524], [-9.668, -7.721, -7.537], [-5.803, -3.871, -7.515], [-1.938, -3.891, -7.519], [-7.736, -7.735, -6.155], [-7.74, -3.872, -6.151], [-3.866, -7.735, -6.156], [-3.87, -3.873, -6.148], [-3.865, -0.0, -6.155], [-0.008, 0.003, -6.16], [-7.738, -5.804, -4.788], [-7.738, -1.935, -4.788], [-3.869, -5.804, -4.788], [-3.869, -1.935, -4.788], [-7.738, -9.673, -4.788], [-3.869, -9.673, -4.788], [-5.804, -9.673, -3.42], [-5.804, -5.804, -3.42], [-9.673, -9.673, -3.42], [-1.935, -5.804, -3.42], [-1.935, -1.935, -3.42], [-5.804, -1.935, -3.42], [-5.804, -7.738, -2.052], [-5.804, -3.869, -2.052], [-9.673, -7.738, -2.052], [-1.935, -3.869, -2.052], [-1.935, 0.0, -2.052], [-5.804, 0.0, -2.052], [-3.869, -11.608, -0.684], [-3.869, -7.738, -0.684], [-7.738, -11.608, -0.684], [-7.738, -7.738, -0.684], [-7.738, -3.869, -0.684], [-3.869, -3.869, -0.684], [-3.869, -9.673, 0.684], [-3.869, -5.804, 0.684], [-7.738, -9.673, 0.684], [-7.738, -5.804, 0.684], [-7.738, -1.935, 0.684], [-3.869, -1.935, 0.684], [-5.804, -1.935, 2.052], [-9.673, -9.673, 2.052], [-1.935, -1.935, 2.052], [-5.804, -9.673, 2.052], [-5.804, -5.804, 2.052], [-1.935, -5.804, 2.052], [-9.673, -11.608, 3.42], [-9.673, -7.738, 3.42], [-5.804, -11.608, 3.42], [-5.804, -7.738, 3.42], [-5.804, -3.869, 3.42], [-1.935, -3.869, 3.42], [-3.869, -3.869, 4.788], [-7.738, -11.608, 4.788], [-7.738, -3.869, 4.788], [-3.869, -11.608, 4.788], [-3.869, -7.738, 4.788], [-7.738, -7.738, 4.788], [-3.858, -1.933, 6.184], [-7.767, -9.686, 6.154], [-7.736, -1.937, 6.172], [-3.894, -9.682, 6.148], [-3.834, -5.792, 6.161], [-7.735, -5.792, 6.161], [-5.781, -5.782, 7.491], [-5.831, -9.717, 7.504], [-9.706, -9.674, 7.51], [-5.804, -1.932, 7.545], [-1.912, -5.772, 7.556], [-1.918, -1.953, 7.56], [-5.805, -7.748, 8.776], [-9.651, -7.743, 8.878], [-5.705, -3.872, 8.911], [-9.816, -11.588, 8.919], [-2.043, -0.025, 8.942], [-1.84, -3.851, 9.004], [-3.896, -7.75, 10.156], [-7.693, -7.726, 10.232], [-7.583, -3.928, 10.336], [-4.003, -11.576, 10.329], [-4.032, -0.014, 10.278], [-3.8, -3.937, 10.371], [-6.703, -5.947, 11.625], [-7.592, -9.668, 11.56], [-3.31, -5.891, 11.69], [-4.122, -9.535, 11.732], [-7.533, -1.929, 11.874], [-4.293, -1.922, 11.669], [-8.838, -6.303, 12.116], [-4.961, -7.357, 12.383], [-7.397, -4.05, 12.748], [-4.348, -11.59, 12.791], [-8.864, -8.528, 13.17], [-2.842, -0.613, 13.041], [-1.921, -4.461, 13.283], [-5.862, -1.699, 13.308], [-5.984, -9.537, 13.499], [-4.392, -5.318, 13.606], [-3.363, -9.356, 13.768], [-3.606, -2.869, 13.602], [-6.938, -6.387, 14.045], [-0.693, -2.144, 14.259], [-8.101, -10.678, 14.592], [-9.641, -6.63, 14.6], [-5.807, -3.662, 14.681], [-10.55, -11.447, 14.769], [-4.369, -7.41, 14.816], [-1.738, -0.006, 15.078], [-8.166, -4.513, 15.288], [-7.233, -8.449, 15.382], [-4.088, -1.364, 15.542], [-3.124, -4.677, 15.7], [-9.658, -8.958, 15.746], [-5.47, -5.562, 16.105], [-6.525, -1.828, 16.092], [-4.553, -9.558, 16.028], [-1.781, -2.557, 16.742], [-6.908, -10.466, 16.765], [-8.265, -6.54, 16.62], [-9.333, -11.167, 17.025], [-3.167, -7.03, 16.96], [-4.596, -3.24, 17.199], [-0.43, -0.2, 17.284], [-5.745, -7.78, 17.379], [-6.983, -3.948, 17.473], [-8.211, -8.704, 17.844], [-1.629, -4.783, 17.856], [-3.333, -0.962, 18.021], [-4.388, -5.461, 18.354], [-5.73, -1.513, 18.486], [-3.046, -9.376, 18.198], [-0.671, -2.254, 18.855], [-5.429, -9.92, 18.675], [-7.163, -6.08, 18.843], [-3.099, -3.114, 19.284], [-8.325, -10.716, 19.435], [-9.565, -6.922, 19.224], [-11.025, -11.324, 19.667], [-4.205, -7.661, 19.487], [-5.639, -3.882, 19.708], [-7.012, -8.334, 19.924], [-8.378, -4.389, 20.113], [-1.843, -0.43, 19.937], [-3.317, -5.321, 20.637], [-4.201, -1.316, 20.705], [-9.923, -9.039, 20.569]]}, "structure_relaxed_in_r2scan": {"lattice_angstrom": [[-7.738, 0.0, 0.0], [-3.869, -11.608, 0.0], [-3.115, -5.167, 38.118]], "species": ["Ta", "Ta", "Ta", "Ni", "Ni", "Ni", "Ga", "Ga", "Ga", "Ni", "Ni", "Ta", "Ni", "Ni", "Ta", "Ni", "Ta", "Ni", "Ga", "Ga", "Ga", "Ni", "Ni", "Ni", "P", "P", "P", "P", "Ni", "P", "P", "Al", "Al", "Al", "Al", "Al", "Al", "P", "P", "P", "P", "P", "P", "Al", "Al", "Al", "Al", "Al", "Al", "P", "P", "P", "P", "P", "P", "Al", "Al", "Al", "Al", "Al", "Al", "P", "P", "P", "P", "P", "P", "Al", "Al", "Al", "Al", "Al", "Al", "P", "P", "P", "P", "P", "P", "Al", "Al", "Al", "Al", "Al", "Al", "P", "P", "P", "P", "P", "P", "Al", "Al", "Al", "Al", "Al", "Al", "P", "P", "P", "P", "P", "P", "Al", "Al", "Al", "Al", "Al", "Al", "P", "P", "P", "P", "P", "P", "Al", "Al", "Al", "Al", "Al", "Al", "P", "P", "P", "P", "P", "P", "Al", "Al", "Al", "Al", "Al", "Al", "P", "P", "P", "P", "P", "P", "Ni", "Ni", "Ni", "Ni", "Ga", "Ga", "Ga", "Ni", "Ta", "Ni", "Ni", "Ni", "Ta", "Ta", "Ni", "Ni", "Ga", "Ga", "Ga", "Ni", "Ni", "Ni", "Ta", "Ta", "Ta", "Ni", "Ni", "Ni", "Ga", "Ga", "Ga", "Ni", "Ni", "Ni", "Ta", "Ta", "Ta", "Ni", "Ni", "Ni", "Ga", "Ga", "Ga", "Ni", "Ni", "Ni", "Ta", "Ta", "Ta", "Ni", "Ni", "Ni", "Ga", "Ga", "Ga", "Ni", "Ni", "Ni"], "cartesian_positions_angstrom": [[-7.655, -8.426, -17.246], [-2.522, -1.091, -17.116], [-9.288, -4.367, -16.933], [-10.15, -8.96, -16.802], [-5.277, -1.279, -16.715], [-3.827, -5.678, -16.459], [-5.228, -9.923, -16.272], [-6.773, -5.868, -16.197], [-7.624, -2.115, -16.103], [-7.751, -10.747, -16.166], [-9.114, -6.735, -16.014], [-4.966, -3.635, -15.665], [-2.099, -2.769, -15.049], [-6.306, -7.963, -15.222], [-10.402, -11.042, -15.307], [-1.246, -0.358, -14.987], [-3.659, -7.826, -14.92], [-7.652, -4.095, -14.675], [-8.536, -8.917, -14.774], [-3.765, -1.093, -14.669], [-2.626, -5.272, -14.412], [-5.176, -5.771, -14.305], [-5.992, -1.808, -14.268], [-4.927, -9.716, -13.893], [-5.788, -3.836, -13.218], [-1.915, -3.618, -12.998], [-5.706, -7.71, -13.099], [-9.647, -7.452, -13.016], [-10.173, -9.576, -13.196], [-5.917, -11.45, -12.974], [-5.977, -0.117, -12.854], [-7.692, -3.858, -11.723], [-3.898, -3.859, -11.692], [-7.638, -7.69, -11.692], [-3.859, -7.788, -11.636], [-0.178, -0.081, -11.549], [-3.959, 0.022, -11.612], [-7.697, -5.774, -10.316], [-3.857, -5.802, -10.314], [-7.757, -9.619, -10.293], [-3.876, -9.699, -10.235], [-7.761, -2.013, -10.226], [-3.913, -1.943, -10.274], [-5.78, -5.792, -8.915], [-9.656, -5.792, -8.941], [-5.821, -1.94, -8.88], [-5.828, -9.657, -8.893], [-1.974, -1.973, -8.898], [-9.674, -9.661, -8.885], [-5.817, -11.616, -7.547], [-5.806, -7.723, -7.532], [-5.806, 0.005, -7.525], [-9.67, -7.716, -7.54], [-5.804, -3.876, -7.52], [-1.946, -3.891, -7.522], [-7.74, -7.733, -6.16], [-7.743, -3.872, -6.159], [-3.867, -7.734, -6.163], [-3.874, -3.875, -6.152], [-3.871, -0.002, -6.158], [-0.011, 0.001, -6.165], [-7.738, -5.804, -4.788], [-7.738, -1.935, -4.788], [-3.869, -5.804, -4.788], [-3.869, -1.935, -4.788], [-7.738, -9.673, -4.788], [-3.869, -9.673, -4.788], [-5.804, -9.673, -3.42], [-5.804, -5.804, -3.42], [-9.673, -9.673, -3.42], [-1.935, -5.804, -3.42], [-1.935, -1.935, -3.42], [-5.804, -1.935, -3.42], [-5.804, -7.738, -2.052], [-5.804, -3.869, -2.052], [-9.673, -7.738, -2.052], [-1.935, -3.869, -2.052], [-1.935, 0.0, -2.052], [-5.804, 0.0, -2.052], [-3.869, -11.608, -0.684], [-3.869, -7.738, -0.684], [-7.738, -11.608, -0.684], [-7.738, -7.738, -0.684], [-7.738, -3.869, -0.684], [-3.869, -3.869, -0.684], [-3.869, -9.673, 0.684], [-3.869, -5.804, 0.684], [-7.738, -9.673, 0.684], [-7.738, -5.804, 0.684], [-7.738, -1.935, 0.684], [-3.869, -1.935, 0.684], [-5.804, -1.935, 2.052], [-9.673, -9.673, 2.052], [-1.935, -1.935, 2.052], [-5.804, -9.673, 2.052], [-5.804, -5.804, 2.052], [-1.935, -5.804, 2.052], [-9.673, -11.608, 3.42], [-9.673, -7.738, 3.42], [-5.804, -11.608, 3.42], [-5.804, -7.738, 3.42], [-5.804, -3.869, 3.42], [-1.935, -3.869, 3.42], [-3.869, -3.869, 4.788], [-7.738, -11.608, 4.788], [-7.738, -3.869, 4.788], [-3.869, -11.608, 4.788], [-3.869, -7.738, 4.788], [-7.738, -7.738, 4.788], [-3.853, -1.932, 6.179], [-7.758, -9.686, 6.153], [-7.733, -1.934, 6.171], [-3.886, -9.684, 6.144], [-3.821, -5.788, 6.154], [-7.732, -5.791, 6.158], [-5.769, -5.779, 7.482], [-5.819, -9.717, 7.509], [-9.698, -9.677, 7.512], [-5.796, -1.92, 7.547], [-1.905, -5.757, 7.566], [-1.915, -1.945, 7.569], [-5.766, -7.742, 8.769], [-9.637, -7.736, 8.863], [-5.695, -3.868, 8.899], [-9.801, -11.585, 8.932], [-2.032, -0.02, 8.954], [-1.824, -3.839, 9.016], [-3.858, -7.747, 10.167], [-7.663, -7.729, 10.195], [-7.555, -3.907, 10.34], [-3.988, -11.589, 10.343], [-4.018, 0.001, 10.307], [-3.798, -3.922, 10.365], [-6.78, -5.966, 11.622], [-7.613, -9.628, 11.553], [-3.36, -5.872, 11.686], [-4.15, -9.524, 11.744], [-7.469, -1.93, 11.913], [-4.275, -1.935, 11.678], [-8.907, -6.355, 12.136], [-5.018, -7.39, 12.352], [-7.388, -4.054, 12.723], [-4.374, -11.597, 12.758], [-8.883, -8.594, 13.188], [-2.856, -0.65, 13.061], [-1.898, -4.485, 13.29], [-5.784, -1.675, 13.332], [-5.959, -9.585, 13.517], [-4.459, -5.351, 13.592], [-3.37, -9.337, 13.777], [-3.581, -2.901, 13.621], [-6.978, -6.384, 14.036], [-0.656, -2.151, 14.271], [-8.113, -10.695, 14.638], [-9.636, -6.659, 14.623], [-5.801, -3.649, 14.691], [-10.57, -11.422, 14.762], [-4.422, -7.43, 14.825], [-1.726, -0.042, 15.062], [-8.163, -4.5, 15.281], [-7.202, -8.44, 15.392], [-4.086, -1.358, 15.562], [-3.18, -4.712, 15.681], [-9.655, -8.942, 15.763], [-5.559, -5.575, 16.108], [-6.513, -1.802, 16.082], [-4.565, -9.575, 16.027], [-1.81, -2.557, 16.713], [-6.887, -10.485, 16.782], [-8.247, -6.521, 16.628], [-9.343, -11.156, 17.042], [-3.166, -7.02, 16.948], [-4.6, -3.264, 17.198], [-0.424, -0.213, 17.283], [-5.74, -7.804, 17.403], [-7.02, -3.931, 17.498], [-8.17, -8.703, 17.864], [-1.707, -4.782, 17.832], [-3.334, -0.982, 18.032], [-4.404, -5.474, 18.358], [-5.728, -1.539, 18.472], [-3.052, -9.37, 18.186], [-0.745, -2.251, 18.837], [-5.409, -9.92, 18.698], [-7.151, -6.114, 18.857], [-3.14, -3.097, 19.304], [-8.345, -10.748, 19.439], [-9.574, -6.933, 19.193], [-11.01, -11.336, 19.641], [-4.209, -7.684, 19.497], [-5.694, -3.943, 19.716], [-7.026, -8.376, 19.966], [-8.424, -4.409, 20.062], [-1.846, -0.423, 19.957], [-3.255, -5.296, 20.638], [-4.164, -1.304, 20.75], [-9.93, -9.065, 20.535]]}}], "notes_on_the_results": {"notes": ["in cells 1 and 2 the two interfaces together are rich in the semiconductor's anions, as the search could choose among a face's endings and add atoms; a real contact with fewer to draw on could have another barrier", "the search could add or remove atoms at the chemical potentials given, as if from a reservoir, and the interface energy includes what that gained; had the two crystals been their only source, with pure elements left over, the same cells would give 1.83 J/m², or less if those elements reacted in turn"]}, "run_times": ["structure search with the learned potential PET-MAD, 2 runs (158 to 197 atoms): 795 to 955 s each on 16 vCPUs (AMD EPYC).", "r²SCAN relaxation in our DFT code, 2 runs (158 to 197 atoms): 280 to 463 s each on 16 vCPUs (AMD EPYC, Intel Xeon).", "r²SCAN single point in our DFT code (158 atoms): 1,127 s on 16 vCPUs (AMD EPYC).", "r²SCAN single point in our DFT code (197 atoms): 233 s on 16 vCPUs (Intel Xeon)."]}